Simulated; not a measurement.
{"formula": "Mn4ZnSnC2", "space_group": "P-6m2", "property": "Mössbauer parameters", "of": {"nucleus": "119Sn"}, "method": {"name": "r²SCAN", "program": "dft", "known_error": "In our tests its isomer shifts missed 27 measured ones by 0.12 mm/s on average, and its splittings were typically a quarter off, and too large for tin(II)."}, "notes": ["The parameters are for atoms at rest. Velocities are for the γ ray of 23.87 keV. The splitting has the sign of eQVzz, for the excited level's tabulated quadrupole moment Q of −132 mb (Stone, IAEA, INDC(NDS)-0833, 2021).", "The hyperfine field rests on the calculated magnetic order, leaves out its orbital and dipolar parts, and isn't given as a value. At Sb in Pd₂MnSb it was 15% too large (Phys. Rev. C 13, OSTI 7362589).", "The isomer shift is against CaSnO₃ or SnO₂, from the density at the nucleus by a straight line that is fitted to the measured shifts of 27 sites. How well it ranks similar crystals hasn't been tested.", "Spin–orbit coupling is left out, which can move the gradients at and beside Sn. In our tests it moved some heavy elements' by next to nothing, and Bi's in Bi₂Se₃ by over half.", "The gradients are those of the magnetic state, whose order, uneven filling of the orbitals or slight distortion can give a site a gradient or an asymmetry that the structure's symmetry forbids.", "The remaining notes are on the crystal's structure and ground state.", "r²SCAN puts grey tin, the reference for Sn, about 0.1 eV per atom too far below white tin, the metal (against the real difference in Mehl et al., arXiv:2010.07168). So a metal's formation energy can be about 0.1 eV too high for each Sn atom, as our fit to measured intermetallics also finds, with a wide scatter. That changes its energy above the hull only where elemental Sn is a competing phase.", "r²SCAN can give a metal moments that are too large, or that the real one lacks, and can choose the wrong order."], "values": {"sites": {"Sn": {"isomer_shift_mm_per_s": 2.14, "quadrupole_splitting_mm_per_s": 1.28, "Vzz_1e21_V_per_m2": -15.5, "asymmetry": 0, "Vzz_axis": "along c", "contact_hyperfine_field_T": null}}}, "structure": {"cell": {"a": 2.983, "c": 12.966}, "sites": [["Mn", "2g", 0, 0, 0.32], ["Mn", "2h", "1/3", "2/3", 0.1611], ["Zn", "1a", 0, 0, 0], ["Sn", "1d", "1/3", "2/3", 0.5], ["C", "2i", "2/3", "1/3", 0.2387]], "relaxed_in": "r²SCAN", "starting_structure": "a calculated one from the Open Quantum Materials Database"}, "ground_state": {"method": "r²SCAN", "program": "dft", "energy_above_hull_meV_per_atom": 102, "magnetic_order": "antiferromagnetic"}, "notes_on_the_results": {"notes": ["At Sn the calculation gives a contact hyperfine field of size 71.2 T.", "By Löwdin's projections, Sn's valence shell holds 1.48 s and 2.91 p electrons, of which the p orbital along the axis of Vzz holds 1.21 electrons, and the two across it 0.85 each on average. These counts move charge from anions to cations, so they compare only between sites with like neighbours, and to about 0.03 electron. In our tests such counts followed large changes of a gradient, but not always those of about 10%. In a few test crystals an s electron was worth about +3.6 mm/s of shift, and a p electron −0.4."]}, "run_times": {"this_property": ["r²SCAN single point with electric field gradients, 2 runs (16 atoms, spin-polarised): 37 s (578 k-points) and 45 s (1,323 k-points) on 16 vCPUs (AMD EPYC).", "r²SCAN single point (16 atoms, 648 k-points, spin-polarised): 44 s on 16 vCPUs (AMD EPYC).", "Together these used 34 vCPU-minutes."]}}